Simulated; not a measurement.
{"property": "binding energies and charge levels of a defect pair", "host": "zinc-blende InP", "formula": "InP", "space_group": "F-43m", "defect": "Zn on a site of In next to a vacancy of In", "symbol": "Zn_In–v_In", "method": "The defects' values and the gaps are calculated by DFT, and not measured. The main ones are the hybrid HSE06's, with r²SCAN's beside them where those were obtained. The program is the DFT code (and for some runs version 0.2.0), a plane-wave PAW code, at 420 eV, with one mean-value k-point in each supercell. In every functional the cell is held at r²SCAN's lattice, and the host's sites and the distances between them are r²SCAN's. At each charge r²SCAN relaxed many starts in the small cell (sites, bonds made or broken, spins and random moves), and the best of those in the main cell. HSE06 then relaxed the best few at the charges that might be stable, with further starts where a carrier might settle on one atom. In the main cell the lowest states' energies add r²SCAN's change from that k-point to a 2×2×2 mesh. Charged cells have Kumagai and Oba's correction (Phys. Rev. B 89, 195205), by our own code, with the static permittivity. Band edges are the perfect crystal's in the same functional, a hybrid's from a coarse mesh plus r²SCAN's change to a fine one, and they aren't shifted to the measured gap. As a check of the size, r²SCAN's lowest structures were relaxed again in the large cell. There is no spin–orbit coupling, dispersion term or vibrational energy. Each run's spin is collinear and fixed. Open shells with no net spin were tried only on dangling bonds in a covalent crystal, or where some moments had turned over by themselves. Holes on separate anions were mostly tried only with parallel spins, so their net spin is undecided.", "known_error": "Against 60 measured levels of pairs, most of them in Si and none a deep one in an oxide, this method's HSE06 missed by 0.09 eV on average and by at most 0.42, so close levels or spins may be in the wrong order, and 14 of the 60 came out metastable or at or beyond a band's edge. Against 18 measured binding energies HSE06 missed by 0.21 eV on average and by at most 0.74, nearly always binding too strongly. Other functionals' values weren't checked against measurements. Levels in wide-gap oxides and nitrides are probably less sure, since they move with the share of exact exchange. The large cell moved about 95% of r²SCAN's levels and bindings by 0.09 eV or less, though it tends to move a layered host's further. Searching 61 defects again, with three times the random moves, found a lower state in HSE06 for 5 of them, by 0.2 to 0.5 eV, and at 7 of 183 stable charges.", "definitions": "The two parts are nearest neighbours of their kinds of site, and an interstitial lies beside its partner or on an atom beside it. A binding energy is the separate parts' energy less the pair's, so it's positive where they attract. At a fixed charge the parts share it in the cheapest way that their counted states allow, which may leave a hole (h⁺) or an electron (e⁻) to the crystal. At a given Fermi level each has its own stable charge, and electrons come and go at that level. A neutral defect is the lowest of its neutral state and its charged ones with their carriers given to the crystal, at the band's edge or self-trapped. Each charge has the lowest sites, shape and spin that were found for it, so a level may join states on unlike sites. Levels are thermodynamic. Stable charges, structures and unlabelled values are HSE06's. A level at or just beyond an edge is of a localised state, and may lie inside the real gap, above all where HSE06's is too narrow. Another functional's values are for the same charges, from its own valence band, and may lie outside its own gap. They're left out where no such state was obtained in it, or its lowest isn't counted. A state isn't counted if a carrier has over 30% of its weight spread on the far half of the atoms, so shallow, hydrogen-like levels are missing, and such a donor or acceptor shows as charged across the gap. Nor is one in which the host breaks down at an extreme charge, by joining its anions with more holes than the parts bring or by further atoms leaving their sites, though most that have a milder charge's shape do count, as do most pairs with v_O at +2. Such states weren't searched in full. A state's energy is its cell's less the perfect cell's, with its electrons exchanged at the valence band's top and no reservoir for its atoms. Its nearest atoms are in Å from its middle. An atom's moment is the spin in its share of the cell, which can be a neighbour's dangling bond's. A small v is a vacancy.", "notes_with_values_in_HSE06_unless_they_name_another_method": ["Some of these results are doubtful; see the notes after them."], "band_gap_eV": {"HSE06": 1.35, "r2SCAN": 1.03}, "binding_energies": {"at_fixed_charge": [{"reaction": "Zn_In(-1) + v_In(0) + h⁺ → Zn_In–v_In(0)", "doubt": "Undecided, since in HSE06 it would move by -1.3 eV with the rearranged states that aren't counted.", "binding_eV": {"HSE06": 2.03}}, {"reaction": "Zn_In(-1) + v_In(-2) → Zn_In–v_In(-3)", "binding_eV": {"HSE06": -0.36, "r2SCAN": -0.34, "r2SCAN_in_the_large_cell": -0.34}}], "by_fermi_level_in_HSE06": [{"fermi_level": "the valence band's top", "reaction": "Zn_In(-1) + v_In(0) → Zn_In–v_In(0) + e⁻", "doubt": "Undecided, since in HSE06 it would move by -1.3 eV with the rearranged states that aren't counted.", "binding_eV": {"HSE06": 2.03}}, {"fermi_level": "mid-gap", "reaction": "Zn_In(-1) + v_In(-2) → Zn_In–v_In(0) + 3 e⁻", "doubt": "Undecided, since in HSE06 it would move by -0.5 eV with the rearranged states that aren't counted.", "binding_eV": {"HSE06": 1.27}}, {"fermi_level": "the conduction band's bottom", "reaction": "Zn_In(-1) + v_In(-3) → Zn_In–v_In(-3) + e⁻", "binding_eV": {"HSE06": -0.75}}], "between_neutral_defects_in_HSE06": {"binding_eV": {"HSE06": 2.03}, "with_their_carriers_in_the_crystal": ["Zn_In(-1)"]}}, "stable_charges_in_HSE06": [0, -3], "charge_transition_levels": [{"transition": "(0/-3)", "above_valence_band_eV": {"HSE06": 1.22, "r2SCAN": 0.92, "r2SCAN_in_the_large_cell": 0.92}, "below_conduction_band_in_HSE06_eV": 0.13}], "levels_of_metastable_charges_between": [{"transition": "(-1/-2)", "above_valence_band_eV": {"HSE06": 0.93, "r2SCAN": 0.67}, "below_conduction_band_in_HSE06_eV": 0.43}, {"transition": "(-2/-3)", "above_valence_band_eV": {"HSE06": 1.03, "r2SCAN": 0.69}, "below_conduction_band_in_HSE06_eV": 0.32}], "parts_alone": {"Zn_In": {"stable_charges_in_HSE06": [-1], "charge_transition_levels": []}, "v_In": {"stable_charges_in_HSE06": [0, -1, -2, -3], "charge_transition_levels": [{"transition": "(0/-1)", "above_valence_band_eV": {"HSE06": 0.62, "r2SCAN": 0.32, "r2SCAN_in_the_large_cell": 0.33}, "below_conduction_band_in_HSE06_eV": 0.73}, {"transition": "(-1/-2)", "above_valence_band_eV": {"HSE06": 0.64, "r2SCAN": 0.45, "r2SCAN_in_the_large_cell": 0.46}, "below_conduction_band_in_HSE06_eV": 0.71}, {"transition": "(-2/-3)", "above_valence_band_eV": {"HSE06": 0.96, "r2SCAN": 0.7, "r2SCAN_in_the_large_cell": 0.69}, "below_conduction_band_in_HSE06_eV": 0.39}]}}, "states": [{"method": "HSE06, with r²SCAN's change to the finer mesh in its energy", "charge": 0, "stable_for_fermi_levels_eV": [0.0, 1.22], "net_spin_μB": 0, "structure": "One P lies between the sites, with 3 P at 2.25 to 2.26 Å. One Zn lies 0.53 Å from a 4-fold site of In, with 3 P at 2.34 to 2.35 Å. A 4-fold site of P is empty, 3.88 Å from the P and 3.09 Å from the Zn. A 4-fold site of In is empty, 1.32 Å from the P and 4.64 Å from the Zn. The two empty sites are 2.56 Å apart. Those two atoms are 5.73 Å apart. Of the host's other atoms, these have drawn together: In–In from 4.18 to 3.11 Å.", "energy_eV": {"HSE06": 7888.432}, "of_which_Kumagai_Oba_correction_eV": 0, "nearest_atoms": ["P 0.87 1.76 -1.76", "Zn 0.38 -2.28 2.28", "In -2.80 -1.61 -0.59", "In -2.80 0.59 1.61", "P 1.53 -0.30 -2.39", "P 1.53 2.39 0.30", "P -1.20 2.40 -2.40", "P -1.34 -3.40 3.40", "P 1.53 -3.38 0.55", "P 1.53 -0.55 3.38", "In 0.13 3.98 -3.98", "In 3.10 3.98 -1.02", "In 3.10 1.02 -3.98"]}, {"method": "HSE06, with r²SCAN's change to the finer mesh in its energy", "charge": -1, "stable_for_fermi_levels_eV": null, "net_spin_μB": 1, "structure": "One P lies between the sites, with 3 P at 2.32 to 2.37 Å. One Zn lies 0.54 Å from a 4-fold site of In, with 3 P at 2.35 Å. A 4-fold site of P is empty, 3.57 Å from the P and 3.10 Å from the Zn. A 4-fold site of In is empty, 1.01 Å from the P and 4.64 Å from the Zn. The two empty sites are 2.56 Å apart. Those two atoms are 5.46 Å apart. Of the host's other atoms, these have drawn together: In–In from 4.18 to 3.11 Å. Its largest moments, in μB, are 0.29 on P, 0.18 on P, 0.14 on P and 0.14 on P.", "energy_eV": {"HSE06": 7890.141}, "of_which_Kumagai_Oba_correction_eV": 0.174}, {"method": "HSE06, with r²SCAN's change to the finer mesh in its energy", "charge": -2, "stable_for_fermi_levels_eV": null, "net_spin_μB": 0, "structure": "One P lies between the sites, with 1 P at 2.33 Å and 2 In at 2.65 to 2.66 Å. One Zn lies 0.55 Å from a 4-fold site of In, with 3 P at 2.35 to 2.36 Å. A 4-fold site of In is empty, 1.51 Å from the P and 4.61 Å from the Zn. A 4-fold site of P is empty, 1.31 Å from the P and 3.11 Å from the Zn. The two empty sites are 2.56 Å apart. Those two atoms are 4.14 Å apart.", "energy_eV": {"HSE06": 7891.066}, "of_which_Kumagai_Oba_correction_eV": 0.537}, {"method": "HSE06, with r²SCAN's change to the finer mesh in its energy", "charge": -3, "stable_for_fermi_levels_eV": [1.22, 1.35], "net_spin_μB": 1, "structure": "One Zn lies on a 4-fold site of In, with 4 P at 2.41 to 2.45 Å. A 4-fold site of In is empty, 4.20 Å from the Zn. Its largest moments, in μB, are 0.78 on P.", "energy_eV": {"HSE06": 7892.094}, "of_which_Kumagai_Oba_correction_eV": 1.054, "nearest_atoms": ["Zn -1.49 0.04 1.49", "P 0.16 1.26 -2.78", "P 2.78 -1.37 -2.79", "P 2.78 1.27 -0.15", "P -2.87 1.39 0.04", "P -0.05 1.40 2.87", "P -0.18 -1.51 0.18", "P -2.87 -1.44 2.86"]}, {"method": "HSE06, with r²SCAN's change to the finer mesh in its energy", "charge": -4, "stable_for_fermi_levels_eV": null, "net_spin_μB": 0, "structure": "One Zn lies on a 4-fold site of In, with 4 P at 2.36 to 2.47 Å. A 4-fold site of In is empty, 4.07 Å from the Zn.", "energy_eV": {"HSE06": 7893.599}, "of_which_Kumagai_Oba_correction_eV": 1.755}], "search": {"charges_tried": [-6, -5, -4, -3, -2, -1, 0, 1, 2], "r2SCAN_relaxations_in_the_small_cell": 506, "r2SCAN_relaxations_in_the_main_cell": 85, "HSE06_relaxations": 19}, "host_crystal": {"lattice": "relaxed in r²SCAN", "primitive_cell_Å": ["2.9536 -2.9536 0.0000", "-2.9536 0.0000 -2.9536", "2.9536 2.9536 0.0000"], "atoms_Å": ["In 0.0000 0.0000 0.0000", "P 1.4768 -1.4768 -1.4768"], "static_permittivity_in_r2SCAN_xx_yy_zz": [12.7, 12.7, 12.7], "supercells": {"small": {"atoms": 64, "nearest_image_Å": 11.8}, "main": {"atoms": 216, "nearest_image_Å": 17.7, "matrix": [[-3, -6, -3], [-3, 0, 3], [-3, 0, -3]], "k_point": [0.23, -0.23, -0.25]}, "large": {"atoms": 512, "nearest_image_Å": 23.6}}}, "notes_on_the_results": {"notes_with_values_in_HSE06_unless_they_name_another_method": ["Zn_In–v_In(0) is metastable: in r²SCAN the same atoms are 0.71 eV lower as another defect, which isn't counted and wasn't itself searched. There: One P lies on a 4-fold site of In, with 3 P at 2.27 to 2.28 Å. One Zn lies 0.53 Å from a 4-fold site of In, with 3 P at 2.32 to 2.33 Å. A 4-fold site of P is empty, 2.62 Å from the P and 3.09 Å from the Zn. Those two atoms are 4.68 Å apart. Of the host's other atoms, these have drawn together: In–In from 4.18 to 3.07 Å.", "Zn_In–v_In(0) has more of the host's atoms off their sites than at -4, so its further carriers may be held by the rearranged host as much as by the defect.", "In r²SCAN, at some Fermi levels, the atoms of Zn_In–v_In are lower as another defect of charge +2, which isn't counted. There: One P lies on a 4-fold site of In, with 3 P at 2.27 Å. One Zn lies 0.56 Å from a 4-fold site of In, with 3 P at 2.32 Å. A 4-fold site of P is empty, 2.57 Å from the P and 3.12 Å from the Zn. Those two atoms are 4.68 Å apart.", "v_In(0) is metastable: in r²SCAN the same atoms are 0.75 eV lower as another defect, which isn't counted and wasn't itself searched. There: One P lies on a 4-fold site of In, with 3 P at 2.27 to 2.28 Å. A 4-fold site of P is empty, 2.61 Å from the P. Of the host's other atoms, these have drawn together: In–In from 4.18 to 3.20 Å and In–In from 4.18 to 3.20 Å. Its largest moments, in μB, are 0.21 on In and 0.21 on In.", "v_In(0) has more of the host's atoms off their sites than at -3, so its further carriers may be held by the rearranged host as much as by the defect.", "v_In(-1) has another spin within 0.1 eV, so its spin is undecided.", "In r²SCAN, at some Fermi levels, the atoms of v_In are lower as another defect of charge +1, which isn't counted. There: One P lies on a 4-fold site of In, with 3 P at 2.27 Å. A 4-fold site of P is empty, 2.64 Å from the P.", "v_In(+1) has a state in which atoms of the host have joined or left their sites to take the further holes, which isn't counted. It would lie under the less positive charges for a Fermi level below 0.85 eV."]}, "run_times": ["search of many r²SCAN relaxations, four at a time, in the small cell, 14 runs (63 to 64 atoms): 951 to 3,484 s each on 16 vCPUs (AMD EPYC).", "r²SCAN relaxation, in the main cell, 87 runs: 4 to 31 s each on one H100.", "HSE06 band edges, in the primitive cell (2 atoms): 10 s on 32 vCPUs (AMD EPYC).", "r²SCAN band edges, in the primitive cell, 2 runs (2 atoms): 5 to 24 s each on 32 vCPUs (AMD EPYC).", "HSE06 relaxation, in the main cell, 20 runs: 12 to 49 s each on one H100.", "r²SCAN single point, in the main cell on 2×2×2 k-points, 26 runs: 8 to 20 s each on one H100.", "r²SCAN single point, in the main cell, 9 runs: 4 to 7 s each on one H100.", "r²SCAN relaxation, in the large cell, 4 runs: 12 to 31 s each on one H100."]}